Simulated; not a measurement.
{"material": "amorphous SiO₂/largely crystalline HfO₂ with an oxide layer of 75% Y and 25% Sc", "family": "dipole layers between amorphous silica and largely crystalline hafnia", "design": {"dopant": "Y", "codopant": "Sc", "share": 25}, "added_cations_1e14_per_cm2": {"Sc": 1.81, "Y": 5.44}, "method": "Learned potentials made this structure. NEP89 quenched the two films, and PET-MAD relaxed them, and then, with every mass set to 25 u, melted the middle of the stack at 5000 K, held it at 3200 K for 4.5 ps, cooled it to 1400 K in 9 ps and then to 100 K, and relaxed it. r²SCAN at 500 eV (PAW, Γ point, dipole correction) then relaxed it for up to 12 steps, towards 0.12 eV/Å. Atoms tagged 0 stayed where the potentials put them, and those tagged 2 moved as one body. The undoped stacks' and crystalline oxides' values were calculated beforehand in the DFT code, with the same PAW files. A threshold shift is the vacuum step of a blank, which is the same stack with a layer of HfO₂, less this stack's.", "check_against_measurements": "This method missed its check: for six elements, differences between mean shifts were 0.32 V off, where 0.25 was allowed and predicting no change gives 0.44. That supports a large change's direction, and not its size. The other quantities are unchecked. Measured with Sc alone, in other stacks: −0.05 V for a whole film of its oxide, with fixed charge taken out (Adachi et al., ECS Transactions 11(4), 157, 2007). Measured with Y alone, in other stacks: −0.14 V for 0.1 nm of its oxide, and −0.22 V for 0.7 nm (Zheng et al., IEEE Transactions on Electron Devices, 2022).", "limits": "There is no silicon channel, gate metal or fixed charge, and the layer was put at the interface by hand. The potentials have no explicit long-range electrostatics. PET-MAD's energies favour large dipoles more than r²SCAN's do, so it probably exaggerates differences between layers. The slab's free faces can set its gap. The melt's height is fixed by an assumed volume for each oxide, which the added thickness mostly repeats.", "note": "This is one small glass. Its step scatters from glass to glass by 0.6 to 1.2 V, depending on the layer, so only the mean of many is a prediction. A state's shares are as the DFT code divides it among the atoms, and another division would give other shares.", "zero_of_the_shifts": "The blank only adds HfO₂ to HfO₂, which should shift nothing, yet its vacuum step lies 0.26 ± 0.05 V from that of the stack with no layer, for an unknown cause. So the zero of these shifts is unsure by about that much, and those from the blank were mostly more negative than the measured ones.", "threshold_shift_of_all_cells_V": {"mean": -0.371, "standard_error": 0.071, "cells": 128, "mean_from_the_stack_with_no_layer": -0.106}, "r2SCAN": {"vacuum_step_hafnia_less_silica_eV": -1.347, "slab_gap_eV": 4.272, "highest_filled_state_shares": {"O": 0.94, "Si": 0.01, "Hf": 0.02, "Y": 0.02, "Sc": 0.01}, "lowest_empty_state_shares": {"O": 0.4, "Si": 0.0, "Hf": 0.58, "Y": 0.01, "Sc": 0.01}, "threshold_shift_V": 0.245, "largest_force_left_eV_per_angstrom": 0.098, "dopants": {"Sc": {"effective_coordination_number": 5.25, "oxygen_bond_angstrom": 2.095, "share_of_its_oxygens_on_Si": 0.09, "share_of_its_oxygens_on_Hf": 0.82}, "Y": {"effective_coordination_number": 4.8, "oxygen_bond_angstrom": 2.236, "share_of_its_oxygens_on_Si": 0.43, "share_of_its_oxygens_on_Hf": 0.52}}, "Si_O_Si_bridges": 43, "oxygens_on_one_Si": 10, "O_O_bonds": 0}, "structure_from_the_learned_potentials": {"cell_angstrom": [10.5, 10.5, 29.0], "elements": "O Si O Si O O Si Si O Si O Si O O O O Si O O O O Si Si O O O Si O O O O O Si O O O O Si O O O O Si O O Si Si Si O O O Si O O Si O O O O O O Si Si O O O O O Si Si Si Si O O O O O Hf O Hf O Hf O O O O Hf O O O Hf O O O Hf Hf O O O O O Hf O O O Hf O O O O O Hf Hf Hf Hf Hf Hf O O Hf O O O O Hf Hf O Hf O O Hf O Hf O O O O Hf Hf Hf O O O O Y O O O O O O O O O Sc O O Y Y Y Y Y O Sc", "tags": "11000111100000111010100001100110101010001001010000001100100111111111110012121112111122121221121111122122122212211212212221221212222211112212121111111111111111111111", "positions_angstrom": [[7.258, 8.255, 14.216], [6.16, 2.832, 10.875], [5.775, 4.204, 5.497], [0.482, 7.724, 6.14], [7.397, 4.171, 7.507], [2.545, 3.742, 9.946], [5.482, 10.251, 10.868], [5.974, 9.165, 13.863], [6.863, 3.539, 12.156], [7.151, 4.893, 6.06], [1.87, 5.605, 8.375], [2.647, 4.184, 8.386], [4.549, 8.046, 6.398], [10.038, 4.964, 7.372], [7.091, 2.612, 9.602], [6.353, 5.933, 11.164], [6.052, 6.889, 9.883], [0.224, 9.252, 5.596], [7.473, 7.711, 9.739], [6.677, 8.81, 7.511], [5.577, 1.357, 11.375], [1.114, 0.074, 6.048], [10.056, 5.0, 5.74], [2.691, 8.866, 8.301], [0.391, 0.531, 7.416], [0.891, 5.577, 11.933], [3.516, 4.072, 11.208], [0.072, 7.45, 7.716], [1.223, 1.496, 5.267], [10.056, 5.764, 9.794], [0.394, 10.44, 14.318], [8.544, 4.627, 5.236], [3.342, 8.588, 9.8], [0.797, 4.043, 5.26], [4.937, 3.777, 10.468], [3.434, 2.932, 5.551], [6.65, 10.137, 9.752], [5.918, 7.465, 7.029], [4.088, 4.281, 7.65], [10.306, 6.548, 5.258], [1.937, 7.699, 13.009], [8.363, 1.619, 7.602], [0.286, 5.98, 8.396], [10.085, 3.356, 11.084], [2.669, 10.062, 6.102], [7.222, 5.172, 12.362], [9.507, 0.617, 8.224], [7.537, 9.067, 8.856], [5.611, 6.534, 8.321], [2.092, 7.518, 6.088], [8.942, 9.605, 8.329], [4.738, 3.371, 6.454], [8.849, 1.17, 12.225], [9.878, 1.125, 9.731], [7.131, 2.637, 7.991], [1.788, 3.089, 7.514], [8.78, 5.412, 12.026], [5.706, 2.26, 7.224], [6.842, 6.506, 6.092], [7.001, 5.431, 13.931], [3.925, 10.047, 10.363], [10.016, 1.714, 11.249], [2.096, 6.688, 11.81], [4.729, 7.785, 10.173], [3.372, 5.627, 11.724], [2.182, 7.696, 10.504], [6.351, 0.215, 14.333], [3.418, 3.148, 12.518], [1.271, 1.124, 13.574], [10.082, 4.962, 11.203], [1.808, 2.898, 5.876], [3.081, 8.616, 6.736], [3.611, 5.928, 17.975], [2.0, 9.126, 23.76], [9.049, 0.362, 20.058], [5.5, 9.124, 23.756], [7.608, 6.172, 18.006], [0.262, 7.034, 19.624], [8.904, 2.926, 19.759], [3.751, 2.727, 23.322], [1.858, 2.865, 19.702], [3.732, 1.829, 19.6], [8.615, 8.537, 16.612], [5.52, 5.604, 20.051], [3.753, 4.196, 21.931], [7.252, 4.195, 21.94], [4.303, 6.957, 16.325], [2.009, 6.683, 23.705], [2.218, 8.182, 19.747], [0.25, 4.199, 21.944], [7.25, 2.722, 23.327], [3.066, 8.622, 16.906], [3.72, 3.326, 18.114], [9.0, 6.682, 23.712], [3.756, 6.919, 19.73], [0.131, 1.768, 19.584], [5.527, 2.855, 19.79], [1.137, 2.573, 14.312], [2.041, 5.618, 20.077], [2.004, 3.875, 23.752], [7.254, 1.47, 21.741], [7.502, 7.033, 15.952], [3.759, 6.724, 21.746], [0.243, 1.473, 21.746], [8.949, 5.656, 20.124], [5.503, 5.314, 22.228], [0.248, 9.445, 21.946], [7.253, 6.723, 21.75], [8.893, 4.831, 16.174], [3.749, 9.444, 21.94], [8.998, 3.874, 23.76], [8.914, 4.509, 18.326], [1.904, 4.34, 18.239], [3.752, 7.976, 23.333], [1.96, 9.687, 18.389], [0.25, 7.978, 23.34], [9.0, 5.314, 22.236], [0.353, 8.432, 18.15], [5.502, 1.43, 23.692], [7.25, 7.975, 23.336], [3.749, 1.47, 21.74], [7.393, 0.348, 18.027], [7.252, 9.442, 21.942], [5.502, 6.68, 23.706], [9.147, 9.631, 18.216], [0.249, 2.726, 23.33], [5.51, 0.359, 20.037], [5.501, 0.058, 22.223], [0.252, 6.725, 21.754], [8.998, 9.126, 23.764], [1.999, 0.062, 22.229], [5.498, 3.872, 23.753], [7.198, 7.028, 19.717], [1.942, 0.351, 20.099], [3.226, 6.288, 14.908], [8.825, 8.211, 19.637], [1.999, 1.434, 23.697], [8.999, 0.062, 22.23], [7.213, 1.735, 19.575], [2.003, 5.315, 22.23], [1.688, 4.254, 16.251], [8.996, 1.432, 23.703], [4.561, 8.7, 14.488], [7.154, 3.362, 17.84], [3.0, 4.185, 14.553], [0.015, 3.131, 17.848], [3.602, 0.488, 18.079], [5.747, 9.418, 12.226], [0.221, 5.652, 18.249], [2.79, 0.501, 13.787], [0.922, 1.25, 11.978], [4.884, 3.038, 14.928], [0.286, 0.428, 18.007], [8.706, 2.227, 15.197], [5.405, 4.362, 18.35], [5.43, 8.09, 19.377], [5.988, 8.101, 16.664], [5.452, 9.818, 17.997], [8.659, 0.367, 14.186], [6.99, 3.714, 15.465], [4.679, 1.504, 13.526], [2.386, 8.908, 14.593], [5.79, 5.501, 16.358], [10.35, 3.348, 15.793]]}, "structure_after_r2SCAN": {"cell_angstrom": [10.5, 10.5, 29.0], "elements": "O Si O Si O O Si Si O Si O Si O O O O Si O O O O Si Si O O O Si O O O O O Si O O O O Si O O O O Si O O Si Si Si O O O Si O O Si O O O O O O Si Si O O O O O Si Si Si Si O O O O O Hf O Hf O Hf O O O O Hf O O O Hf O O O Hf Hf O O O O O Hf O O O Hf O O O O O Hf Hf Hf Hf Hf Hf O O Hf O O O O Hf Hf O Hf O O Hf O Hf O O O O Hf Hf Hf O O O O Y O O O O O O O O O Sc O O Y Y Y Y Y O Sc", "tags": "11000111100000111010100001100110101010001001010000001100100111111111110012121112111122121221121111122122122212211212212221221212222211112212121111111111111111111111", "positions_angstrom": [[7.147, 8.342, 13.936], [6.132, 2.948, 10.835], [5.775, 4.204, 5.497], [0.482, 7.724, 6.14], [7.397, 4.171, 7.507], [2.534, 3.756, 9.946], [5.441, 10.386, 10.76], [5.867, 9.287, 13.738], [6.832, 3.628, 12.136], [7.151, 4.893, 6.06], [1.87, 5.605, 8.375], [2.647, 4.184, 8.386], [4.549, 8.046, 6.398], [10.038, 4.964, 7.372], [7.093, 2.682, 9.598], [6.307, 5.989, 11.126], [6.021, 6.944, 9.862], [0.224, 9.252, 5.596], [7.458, 7.739, 9.756], [6.677, 8.81, 7.511], [5.508, 1.482, 11.275], [1.114, 0.074, 6.048], [10.056, 5.0, 5.74], [2.691, 8.866, 8.301], [0.391, 0.531, 7.416], [0.874, 5.569, 11.874], [3.497, 4.184, 11.182], [0.072, 7.45, 7.716], [1.223, 1.496, 5.267], [10.014, 5.804, 9.772], [0.336, 10.626, 14.279], [8.544, 4.627, 5.236], [3.328, 8.651, 9.792], [0.797, 4.043, 5.26], [4.924, 3.914, 10.434], [3.434, 2.932, 5.551], [6.642, 10.192, 9.696], [5.918, 7.465, 7.029], [4.088, 4.281, 7.65], [10.306, 6.548, 5.258], [1.688, 7.762, 12.964], [8.363, 1.619, 7.602], [0.286, 5.98, 8.396], [9.963, 3.402, 11.043], [2.669, 10.062, 6.102], [7.187, 5.27, 12.302], [9.507, 0.617, 8.224], [7.537, 9.067, 8.856], [5.611, 6.534, 8.321], [2.092, 7.518, 6.088], [8.942, 9.605, 8.329], [4.738, 3.371, 6.454], [8.786, 1.203, 12.209], [9.854, 1.139, 9.725], [7.131, 2.637, 7.991], [1.788, 3.089, 7.514], [8.754, 5.489, 12.012], [5.706, 2.26, 7.224], [6.842, 6.506, 6.092], [6.91, 5.617, 13.828], [3.896, 10.143, 10.26], [9.934, 1.762, 11.227], [2.016, 6.755, 11.79], [4.72, 7.863, 10.142], [3.328, 5.743, 11.67], [2.166, 7.788, 10.513], [6.241, 0.289, 14.331], [3.418, 3.28, 12.503], [1.218, 1.3, 13.526], [10.034, 4.999, 11.173], [1.808, 2.898, 5.876], [3.081, 8.616, 6.736], [3.471, 6.333, 17.683], [1.836, 9.64, 23.406], [8.897, 0.832, 19.691], [5.336, 9.638, 23.402], [7.504, 6.588, 17.71], [0.102, 7.505, 19.279], [8.761, 3.386, 19.492], [3.587, 3.24, 22.969], [1.729, 3.344, 19.399], [3.586, 2.272, 19.234], [8.567, 9.036, 16.148], [5.363, 6.104, 19.709], [3.589, 4.71, 21.578], [7.088, 4.709, 21.587], [4.275, 7.272, 16.001], [1.845, 7.197, 23.351], [2.05, 8.676, 19.434], [0.086, 4.713, 21.59], [7.086, 3.236, 22.973], [3.014, 8.966, 16.68], [3.553, 3.745, 17.72], [8.836, 7.196, 23.358], [3.598, 7.429, 19.375], [-0.006, 2.227, 19.255], [5.348, 3.326, 19.474], [1.12, 2.747, 14.256], [1.87, 6.122, 19.734], [1.84, 4.389, 23.398], [7.09, 1.984, 21.387], [7.522, 7.324, 15.703], [3.594, 7.238, 21.392], [0.078, 1.987, 21.392], [8.807, 6.153, 19.8], [5.339, 5.827, 21.875], [0.084, 9.958, 21.593], [7.089, 7.236, 21.396], [8.768, 5.208, 15.917], [3.585, 9.958, 21.586], [8.834, 4.387, 23.406], [8.79, 4.935, 18.071], [1.761, 4.814, 17.956], [3.588, 8.489, 22.979], [1.821, 10.143, 18.052], [0.086, 8.492, 22.986], [8.836, 5.828, 21.882], [0.214, 8.883, 17.795], [5.337, 1.944, 23.338], [7.086, 8.488, 22.983], [3.585, 1.983, 21.387], [7.245, 0.766, 17.658], [7.088, 9.956, 21.588], [5.338, 7.194, 23.352], [9.014, 10.103, 17.849], [0.085, 3.24, 22.976], [5.352, 0.839, 19.645], [5.337, 0.572, 21.869], [0.088, 7.239, 21.401], [8.834, 9.639, 23.41], [1.835, 0.575, 21.875], [5.334, 4.386, 23.399], [7.019, 7.514, 19.373], [1.785, 0.831, 19.738], [3.204, 6.428, 14.683], [8.645, 8.69, 19.242], [1.834, 1.948, 23.343], [8.834, 0.576, 21.876], [7.049, 2.193, 19.212], [1.839, 5.829, 21.876], [1.476, 4.695, 15.978], [8.832, 1.945, 23.35], [4.434, 8.788, 14.302], [7.032, 3.751, 17.608], [3.014, 4.315, 14.539], [-0.126, 3.57, 17.593], [3.447, 0.921, 17.71], [5.646, 9.6, 12.14], [0.061, 6.111, 17.923], [2.725, 0.647, 13.706], [0.866, 1.386, 11.939], [4.877, 3.103, 14.87], [0.142, 0.885, 17.657], [8.63, 2.475, 15.046], [5.228, 4.805, 18.047], [5.273, 8.581, 19.025], [5.98, 8.406, 16.402], [5.297, 10.24, 17.554], [8.581, 0.483, 14.229], [6.901, 3.929, 15.31], [4.633, 1.601, 13.448], [2.193, 9.078, 14.45], [5.645, 5.757, 16.149], [10.24, 3.691, 15.55]]}, "run_times": ["melt and quench of 2 cells with the learned potential PET-MAD, 64 runs (164 atoms): 2,374 to 6,176 s each on 4 vCPUs (AMD EPYC, Intel Xeon).", "r²SCAN relaxation, 128 runs (164 atoms): 116 to 1,543 s each on 16 vCPUs (AMD EPYC, Intel Xeon).", "HSE06 single point, 4 runs (164 atoms): 417 to 856 s each on 16 vCPUs (AMD EPYC, Intel Xeon)."]}